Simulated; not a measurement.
{"formula": "La5Sc", "space_group": "Cmmm", "property": "electric field gradients and quadrupole couplings", "method": {"name": "r²SCAN", "program": "dft", "known_error": "In our tests on 74 crystals, none a known magnet or with a U, 83 quadrupole couplings lay typically 10% from the measured ones, but small ones can be far off, and in four salts with nearly degenerate d orbitals Fe's Mössbauer splittings were mostly 1.6 to 3 times too large."}, "notes": ["The gradients are for atoms at rest. Vzz is the tensor's principal value of largest size. A coupling is the size of eQVzz/h, for the isotope's tabulated quadrupole moment Q (Stone, IAEA, INDC(NDS)-0833, 2021). A site's number counts its element's sites in the structure's order.", "The gradients are those of the magnetic state, whose order, uneven filling of the orbitals or slight distortion can give a site a gradient or an asymmetry that the structure's symmetry forbids. Where it makes a site's atoms differ, the largest is given. An NQR line leaves out the hyperfine field of that order, which would split it.", "The remaining notes are on the crystal's structure and ground state.", "r²SCAN can give a metal moments that are too large, or that the real one lacks, and can choose the wrong order."], "caution": "Some of these results are doubtful; see the notes after them.", "values": {"sites": {"La1": {"Vzz_1e21_V_per_m2": 8.83, "asymmetry": 0.2, "isotope": "139La", "quadrupole_coupling_size_MHz": 44.0, "highest_NQR_line_MHz": 9.39}, "La2": {"Vzz_1e21_V_per_m2": 3.91, "asymmetry": 0.03, "isotope": "139La", "quadrupole_coupling_size_MHz": 19.5, "highest_NQR_line_MHz": 4.17}, "La3": {"Vzz_1e21_V_per_m2": 3.35, "asymmetry": 0.62, "isotope": "139La", "quadrupole_coupling_size_MHz": 16.7, "highest_NQR_line_MHz": 3.43}, "Sc": {"Vzz_1e21_V_per_m2": -0.74, "asymmetry": 0.42, "Vzz_axis": "along b", "isotope": "45Sc", "quadrupole_coupling_size_MHz": 3.94, "highest_NQR_line_MHz": 0.829}}}, "structure": {"cell": {"a": 5.228, "b": 15.642, "c": 5.222}, "sites": [["La", "2a", 0, 0, 0], ["La", "4i", 0, 0.3347, 0], ["La", "4j", 0, 0.1657, 0.5], ["Sc", "2c", 0.5, 0, 0.5]], "relaxed_in": "r²SCAN", "starting_structure": "a calculated one from the Alexandria database"}, "ground_state": {"method": "r²SCAN", "program": "dft", "energy_above_hull_meV_per_atom": 35, "magnetic_order": "ferromagnetic", "kind_of_order_is_decided_in_this_method": false}, "notes_on_the_results": {"notes": ["At La1, La2 and La3, a coarser mesh of k-points may change the gradient by up to a quarter, or by 0.04 × 10²¹ V/m² where it is small.", "The remaining notes are on the crystal's structure and ground state.", "The magnetic order is undecided, since the lowest states are too close to rank with confidence."]}, "run_times": {"this_property": ["r²SCAN single point with electric field gradients, 2 runs (6 atoms, spin-polarised): 61 s (864 k-points) and 92 s (1,920 k-points) on 16 vCPUs (AMD EPYC)."]}}